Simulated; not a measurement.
{"formula": "Y6Ag2Al", "space_group": "Immm", "property": "Bader charges", "method": {"name": "r²SCAN, with Bader's analysis of the density", "program": "our DFT code", "known_error": "In our tests on over 100 crystals, our DFT code's and VASP's mean charges of an element differed by 0.01 e in the median, and by about 0.3 e at most, in perchlorates, where our DFT code's match a calculation with all the electrons."}, "notes": ["Sites are numbered by element in the order of the structure's list, and are given only where an element's atoms differ by 0.05 e or more.", "A Bader charge is not an oxidation state: in a salt it's usually smaller, and in an alloy it also counts how the atoms share the space.", "Our own script averages the atoms' charges, and gives any maximum of the density on a bond between two like atoms of a non-metal or metalloid to those atoms.", "Electrons between the atoms, as in an electride, count as an atom's unless the density has a maximum there."], "caution": "The crystal's structure or ground state is in some doubt; see the notes after the results.", "structure": {"cell": {"a": 9.863, "b": 9.897, "c": 10.178}, "sites": [["Y", "8l", 0, 0.2176, 0.1738], ["Y", "8m", 0.3036, 0, 0.2417], ["Y", "8n", 0.3207, 0.2711, 0], ["Ag", "4e", 0.1466, 0, 0], ["Ag", "4i", 0, 0, 0.3675], ["Al", "2b", 0, 0.5, 0.5], ["Al", "2d", 0.5, 0, 0.5]], "relaxed_in": "r²SCAN", "starting_structure": "a calculated one from the Alexandria database"}, "values": {"mean_charges_e": {"Y": 1.07, "Ag": -1.98, "Al": -2.48}, "charges_of_unlike_sites_e": {"Y1": 1.17, "Y2": 0.82, "Y3": 1.22, "Ag1": -1.94, "Ag2": -2.01, "Al1": -2.33, "Al2": -2.63}, "mean_basin_volumes_Å3": {"Y": 23.0, "Ag": 33.3, "Al": 43.5}}, "ground_state": {"method": "r²SCAN", "program": "our DFT code", "energy_above_hull_meV_per_atom": 41, "magnetic_order": "ferromagnetic", "kind_of_order_is_decided_in_this_method": false}, "notes_on_the_results": {"notes": ["The remaining notes are on the crystal's structure and ground state.", "The magnetic order is undecided, since the lowest states are too close to rank with confidence. DFT often gives a metal weak moments that the real one lacks, so this one's may not be real."]}, "run_times": {"this_property": ["Our DFT code, r²SCAN single point with Bader charges (18 atoms, 192 k-points, spin-polarised): 2.1 min on 16 vCPUs (Intel Xeon)."]}}